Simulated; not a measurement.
{"formula": "BaAu2S2", "space_group": "I4_1/amd", "property": "shifts of the vibrations at Γ with pressure", "method": {"name": "harmonic modes at Γ, from force constants by displacements in r²SCAN+rVV10, in cells with 2% less and more volume, with the shape and atoms relaxed", "program": "The DFT code, with our own scripts for the modes and their slopes", "known_error": "In our tests on 14 insulators without moments, half of 62 measured slopes, all under 10 cm⁻¹ per GPa, were met within 0.4, and nine in ten within 1.1."}, "notes": ["A Grüneisen parameter is −d ln ν/d ln V, and a slope is that times the frequency over the bulk modulus, both at zero pressure and 0 K.", "Under 50 cm⁻¹ neither a Grüneisen parameter nor a slope counts as a value, since a small error in the forces can change them much.", "In our tests, two codes' Grüneisen parameters differed by up to 0.15 for lines above 170 cm⁻¹, and mostly by up to 0.4 for those from 90 to 150, and none under 90 was compared. For a line near 90 cm⁻¹ that pressure softens fast, they were −5.9 and −4.4.", "Polar modes are taken at their transverse frequencies.", "The values leave out spin–orbit coupling.", "The remaining notes are on the crystal's structure and ground state.", "The gap in r²SCAN+rVV10 is typically 20 to 30% too narrow, by our tests."], "caution": "Some of these results are doubtful; see the notes after them.", "structure": {"origin_choice": 2, "cell": {"a": 6.411, "c": 12.801}, "sites": [["Ba", "4a", 0, 0.75, 0.125], ["Au", "8d", 0, 0, 0.5], ["S", "8e", 0, 0.25, 0.1201]], "relaxed_in": "r²SCAN+rVV10", "starting_structure": "a measured one from the Crystallography Open Database"}, "values": {"highest_mode_slope_cm-1_per_GPa": 6.2, "highest_mode_gruneisen_parameter": 0.71, "least_gruneisen_parameter_of_modes_from_50_cm-1": -0.8, "modes": [{"frequency_cm-1": 28, "symmetry": "Eu", "allowed_in": "infrared", "gruneisen_parameter": null, "slope_cm-1_per_GPa": null, "kinetic_energy_and_motion": "Au 70%, Ba 22%"}, {"frequency_cm-1": 41, "symmetry": "B2u", "allowed_in": "neither Raman nor infrared", "gruneisen_parameter": null, "slope_cm-1_per_GPa": null, "kinetic_energy_and_motion": "Au 96%"}, {"frequency_cm-1": 45, "symmetry": "Eg", "allowed_in": "Raman", "gruneisen_parameter": null, "slope_cm-1_per_GPa": null, "kinetic_energy_and_motion": "Ba 81%, S 19%"}, {"frequency_cm-1": 50, "symmetry": "A1u", "allowed_in": "neither Raman nor infrared", "gruneisen_parameter": null, "slope_cm-1_per_GPa": null, "kinetic_energy_and_motion": "Au 100%"}, {"frequency_cm-1": 52, "symmetry": "B1u", "allowed_in": "neither Raman nor infrared", "gruneisen_parameter": 0.2, "slope_cm-1_per_GPa": 0.3, "kinetic_energy_and_motion": "Au 100%"}, {"frequency_cm-1": 54, "symmetry": "Eu", "allowed_in": "infrared", "gruneisen_parameter": -0.8, "slope_cm-1_per_GPa": -1.1, "kinetic_energy_and_motion": "Au 81%"}, {"frequency_cm-1": 63, "symmetry": "Eu", "allowed_in": "infrared", "gruneisen_parameter": 1.8, "slope_cm-1_per_GPa": 2.8, "kinetic_energy_and_motion": "Au 59%, Ba 38%"}, {"frequency_cm-1": 65, "symmetry": "A2u", "allowed_in": "infrared", "gruneisen_parameter": -0.3, "slope_cm-1_per_GPa": -0.6, "kinetic_energy_and_motion": "Au 68%, Ba 30%"}, {"frequency_cm-1": 85, "symmetry": "B2u", "allowed_in": "neither Raman nor infrared", "gruneisen_parameter": -0.1, "slope_cm-1_per_GPa": -0.3, "kinetic_energy_and_motion": "Au 85%, S 15%"}, {"frequency_cm-1": 97, "symmetry": "B1g", "allowed_in": "Raman", "gruneisen_parameter": 1.5, "slope_cm-1_per_GPa": 3.6, "kinetic_energy_and_motion": "Ba 99%"}, {"frequency_cm-1": 101, "symmetry": "A2u", "allowed_in": "infrared", "gruneisen_parameter": 1.3, "slope_cm-1_per_GPa": 3.3, "kinetic_energy_and_motion": "Ba 47%, Au 46%"}, {"frequency_cm-1": 174, "symmetry": "Eg", "allowed_in": "Raman", "gruneisen_parameter": 3.03, "slope_cm-1_per_GPa": 13.1, "kinetic_energy_and_motion": "S 81%, Ba 19%"}, {"frequency_cm-1": 212, "symmetry": "Eu", "allowed_in": "infrared", "gruneisen_parameter": 1.9, "slope_cm-1_per_GPa": 10.0, "kinetic_energy_and_motion": "S 90%"}, {"frequency_cm-1": 310, "symmetry": "Eg", "allowed_in": "Raman", "gruneisen_parameter": -0.26, "slope_cm-1_per_GPa": -2.0, "kinetic_energy_and_motion": "S 100%; stretches Au–S"}, {"frequency_cm-1": 324, "symmetry": "Eu", "allowed_in": "infrared", "gruneisen_parameter": -0.08, "slope_cm-1_per_GPa": -0.6, "kinetic_energy_and_motion": "S 78%, Au 22%; stretches Au–S"}, {"frequency_cm-1": 339, "symmetry": "A2u", "allowed_in": "infrared", "gruneisen_parameter": 0.6, "slope_cm-1_per_GPa": 5.0, "kinetic_energy_and_motion": "S 80%, Au 20%; stretches Au–S"}, {"frequency_cm-1": 344, "symmetry": "B2u", "allowed_in": "neither Raman nor infrared", "gruneisen_parameter": 0.59, "slope_cm-1_per_GPa": 5.0, "kinetic_energy_and_motion": "S 81%, Au 19%; stretches Au–S"}, {"frequency_cm-1": 347, "symmetry": "A1g", "allowed_in": "Raman", "gruneisen_parameter": 0.64, "slope_cm-1_per_GPa": 5.5, "kinetic_energy_and_motion": "S 100%; stretches Au–S"}, {"frequency_cm-1": 355, "symmetry": "B1g", "allowed_in": "Raman", "gruneisen_parameter": 0.71, "slope_cm-1_per_GPa": 6.2, "kinetic_energy_and_motion": "S 99%; stretches Au–S"}], "bulk_modulus_GPa": 40, "percent_change_of_axes_for_1_percent_of_volume": {"a": 0.44, "c": 0.12}}, "ground_state": {"method": "r²SCAN+rVV10", "program": "dft", "energy_above_hull_meV_per_atom": 0, "magnetic_order": "none"}, "notes_on_the_results": {"notes": ["In its harmonic spectrum, by frozen waves, a mode at Γ or on the zone's boundary is too soft, beside the calculation's noise, to be sure of its frequency or that it's real."]}, "run_times": {"this_property": ["r²SCAN+rVV10 relaxation in a fixed cell, 5 runs (10 atoms, 147 k-points): from 5 s to 8 s (both of those: 1 step) on 16 vCPUs (Intel Xeon), summing to 33 s.", "r²SCAN+rVV10 finite-difference Γ-point phonons with their ground state, 3 runs (10 atoms, 75 k-points): 47 to 59 s each on 16 vCPUs (Intel Xeon), summing to 2.7 min.", "Together these used 52 vCPU-minutes."]}}